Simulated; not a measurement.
{"formula": "SnGeTe2", "space_group": "Pnma", "property": "effective masses", "method": {"name": "r²SCAN+rVV10 without spin–orbit coupling or phonons, as the bare bands' conductivity masses, averaged over each edge's carriers at 300 K", "program": "The DFT code and BoltzTraP2 26.3.1", "known_error": "In our tests against HSE06 with spin–orbit coupling, r²SCAN's mean masses were 8% off for the electrons of 12 semiconductors and 13% off for the holes of nine, which were mostly too light."}, "notes": ["The layers lie in the ab plane.", "A carrier's mass is the harmonic mean over directions.", "The distance to the next band is the least at one k-point, among the states within 0.1 eV of the edge.", "Spin–orbit coupling on its heavy atoms can change the masses markedly.", "Coordinates of k are in the reciprocal axes of the conventional cell."], "caution": "The crystal's structure or ground state is in some doubt; see the notes after the results.", "values": {"electron_mass_mₑ": 0.37, "electron_masses_by_direction_mₑ": {"along c": 0.22, "along b": 0.36, "along a": 1.3}, "electron_mass_within_layers_mₑ": 0.57, "electron_density_of_states_mass_mₑ": 0.75, "effective_density_of_conduction_states_at_300_K_per_cm3": 1.6e+19, "conduction_bottom_at": "near k = (0, 0.39, 0)", "distance_to_the_next_conduction_band_eV": 0.33, "hole_mass_mₑ": 0.59, "hole_masses_by_direction_mₑ": {"along c": 0.41, "along a": 0.64, "along b": 0.93}, "hole_mass_within_layers_mₑ": 0.76, "hole_density_of_states_mass_mₑ": 1.7, "effective_density_of_valence_states_at_300_K_per_cm3": 5.5e+19, "valence_top_at": "near k = (0.25, 0, 0.21)", "distance_to_the_next_valence_band_eV": 0.0}, "structure": {"cell": {"a": 6.444, "b": 4.175, "c": 19.996}, "sites": [["Sn", "4c", 0.156, 0.25, 0.057], ["Ge", "4c", 0.3279, 0.25, 0.8365], ["Te", "4c", 0.1172, 0.25, 0.4266], ["Te", "4c", 0.3943, 0.25, 0.6592]], "relaxed_in": "r²SCAN+rVV10", "starting_structure": "a calculated one from the Alexandria database"}, "ground_state": {"method": "r²SCAN+rVV10", "program": "dft", "energy_above_hull_meV_per_atom": 109, "magnetic_order": "none"}, "notes_on_the_results": {"notes": ["The remaining notes are on the crystal's structure and ground state.", "Another structure of this formula, one from Alexandria in space group R-3m, lies 73 meV per atom below the crystal.", "In r²SCAN+rVV10, a gap as narrow as this crystal's is often half the real one, or less."]}, "run_times": {"this_property": ["r²SCAN+rVV10 single point with band energies, 6 runs (16 atoms, 48 k-points): from 15 s (bands at 33 k-points) to 70 s (bands at 320 k-points) on 16 vCPUs (AMD EPYC), summing to 3.9 min.", "r²SCAN+rVV10 single point with band energies (16 atoms, 48 k-points, bands at 2 k-points): 23 s on 4 vCPUs (AMD EPYC).", "BoltzTraP2, band interpolation and Boltzmann transport (16 atoms, 5 bands, 662 irreducible k-points): 12 s on 4 vCPUs (AMD EPYC).", "Together these used 65 vCPU-minutes."]}}